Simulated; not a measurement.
{"formula": "Cs2TcF6", "space_group": "P-3m1", "property": "magnetic ground state among collinear orders", "method": {"name": "r²SCAN", "program": "dft", "known_error": "On insulators without a U in our tests, it told rightly whether a magnet has a net moment or is an antiferromagnet in 124 of 135, missed measured ordered moments by 0.4 μB on average, and gave an order to 9 of 22 that really have none. Its competing phases and elements may have used one too. Put on one zero, their energies agreed within 0.13 meV per atom in nine of ten, but about one magnetic run in fifty ended in another state."}, "notes": ["The moments are spins alone, and a site's is that within a sphere whose radius is about 0.4 of its atom's shortest bond. That holds only a third to three quarters of a 4d or 5d ion's spin."], "caution": "Some of these results are doubtful; see the notes after them.", "values": {"magnetic_order": "antiferromagnetic", "kind_of_order_is_decided_in_this_method": true, "net_moment_μB_per_formula_unit": 0.0, "site_moments_μB": {"Tc": [1.73, -1.73], "F": [0.07, -0.07]}, "list_of_orders": [{"order": "the ground state's order (spins opposed in all of the Tc–Tc pairs at 4.98 Å and 2/3 at 6.26 Å)", "energy_meV_per_magnetic_atom": -0.5}, {"order": "spins opposed in none of the Tc–Tc pairs at 4.98 Å and 2/3 at 6.26 Å", "energy_meV_per_magnetic_atom": -0.3}, {"order": "spins opposed in all of the Tc–Tc pairs at 4.98 Å and none at 6.26 Å", "energy_meV_per_magnetic_atom": -0.2}, {"order": "parallel spins", "energy_meV_per_magnetic_atom": 0}]}, "structure": {"cell": {"a": 6.264, "c": 4.984}, "sites": [["Cs", "2d", "1/3", "2/3", 0.2972], ["Tc", "1a", 0, 0, 0], ["F", "6i", 0.1496, 0.8504, 0.7842]], "relaxed_in": "r²SCAN", "starting_structure": "a measured one from the Crystallography Open Database"}, "ground_state": {"method": "r²SCAN", "program": "dft", "energy_above_hull_meV_per_atom": 0}, "notes_on_the_results": {"notes": ["By their coarse meshes of k-points, the list's energies can be several meV off.", "The lowest orders that were compared lie within 1 meV per magnetic atom of each other, so in this method the crystal would order only below about 10 K, if at all, unless other pairs of spins couple more strongly.", "An estimate puts this formula's other structure higher. It rests on a stored DFT result in the DFT code's r²SCAN.", "Spins are opposed in all of the Tc–Tc pairs at 4.98 Å and in 2/3 at 6.26 Å. The spins form alternating (011) layers, 3.7 Å apart.", "This is the lowest state found from five collinear starts. The list's distances and energies, per Tc, are from rougher runs with fewer k-points, on the structure relaxed from parallel spins. With the full k-points, and relaxed only where that promised a gain, this state lies 0.5 meV per Tc below parallel spins. Relaxing this order promised next to no gain, so its structure is the one to which the parallel start relaxed. The list leaves out the state without moments, which lies at +2155.", "Without a U, the gap in r²SCAN of a compound with moments on an open d shell can be several times too narrow."]}}